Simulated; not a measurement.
{"formula": "PaOsSn", "space_group": "P-62m", "property": "optical response and colour of a metal", "method": {"name": "r²SCAN", "program": "dft", "known_error": "In our tests on 21 metals, its reflectance near 633 nm missed the measured one by 4 percentage points in the median, but by 19 to 28 in copper, TiN and AuAl₂, and in an earlier test by 38 in VN."}, "notes": ["The spectrum is that of independent particles, without local fields or spin–orbit coupling. The free electrons' damping isn't calculated, but taken as 0.1 eV. The transitions between bands are smeared by 0.1 eV, and their lifetimes, which would smooth peaks and dips, are left out.", "A reflectance is a flat surface's at normal incidence, and the colour is that of its mirror reflection in daylight. They and ε are means over polarisations. The film is free-standing and has that mean ε, and the sunlight is AM1.5G. The sphere is far smaller than the wavelength, and a value for a range is a mean over photon energy. The dip is the lowest clear local minimum from 390 to 750 nm, and its place is only rough.", "Correlation, which makes the electrons of a narrow f band heavier, is left out, so the real plasma energies are probably lower. r²SCAN misplaces the f levels of Pa, so the transitions from or to them are unreliable.", "The lowest plasmon is taken as the first energy at which ε₁ rises through zero with an ε₂ under 2, or under 5 if that zero is sharp. The strongest peak of energy loss can lie far higher. Over 8 eV ε₁ often grazes zero, so the plasmon can be many eV wide, and another zero could have counted. Its energy hasn't been tested against measurement.", "The remaining notes are on the crystal's structure and ground state.", "Few compounds of Pa have been made, so a missing competing phase is likelier than usual.", "DFT can miss strong correlation in the 5f bands of protactinium, so the real states at the Fermi level may be quite different."], "structure": {"cell": {"a": 7.398, "c": 4.014}, "sites": [["Pa", "3f", 0.411, 0, 0], ["Os", "1a", 0, 0, 0], ["Os", "2d", "1/3", "2/3", 0.5], ["Sn", "3g", 0.7469, 0, 0.5]], "relaxed_in": "r²SCAN", "starting_structure": "a calculated one from the Alexandria database"}, "values": {"unscreened_plasma_energy_of_free_electrons_eV": 1.87, "least_unscreened_plasma_energy_over_polarisations_eV": 1.47, "polarisation_of_plasmon_and_onset": "along c", "lowest_plasmon_eV": 16.41, "interband_onset_eV": null, "reflectance_percent": {"450 nm": 54, "550 nm": 53, "633 nm": 51, "650 nm": 51}, "permittivity_at_633_nm": {"ε1": 18, "ε2": 23}, "dip_in_reflectance": {"wavelength_nm": 720, "reflectance_percent": 49}, "interband_ε2": {"0.5 eV": 24, "0.75 eV": 21, "1 eV": 26, "1.25 eV": 27, "1.5 eV": 23, "2 eV": 24, "3 eV": 22, "5 eV": 13}, "colour_CIELAB": {"L*": 78, "a*": -1, "b*": -1, "C*": 2}, "sunlight_absorbed_by_an_opaque_piece_percent": 47, "daylight_through_a_10_nm_film_percent": 17, "width_of_hyperbolic_range_eV": 0.0, "absorption_of_a_small_sphere_in_water_um2_per_um3": {"400 to 700 nm": 8.2, "700 to 1350 nm": 3.3}, "mean_interband_ε2_from_800_to_2500_nm": 25}, "ground_state": {"method": "r²SCAN", "program": "dft", "energy_above_hull_meV_per_atom": 0, "magnetic_order": "none"}, "notes_on_the_results": {"notes": ["The free electrons' plasma energy is 1.87 eV (1.5 across c and 2.5 along c). The plasmon is given for light polarised along c, where the crystal conducts best. That polarisation's ε₁ first rises through zero at 0.39 eV, but with an ε₂ of 28 that is too damped to count as a plasmon. The lowest zero that is sharp, or has little loss, is the plasmon at 16.41 eV.", "Up to 8 eV, the mean ε₂ of the transitions between bands has local peaks of 30 at 0.6 eV, 30 at 1.2 eV and 26 at 2.6 eV. For light polarised along c, the ε₂ of the transitions between bands is already over 1 at 0.3 eV, the lowest energy that is looked at, so no onset is given. A clear window, in which it stays under 1 just above the plasmon, is looked for only where the plasmon lies under 5 eV.", "At 633 nm, depending on the polarisation, it reflects 49% across c and 56% along c, a contrast of 7 points.", "The absorption of a small sphere of it in water has no strong, clear peak between 0.5 and 5 eV, but rises to 40 μm² per μm³ by 5 eV. The sphere's plasmon needs ε₁ near −3.5 and a small ε₂.", "From 3.61 eV to 4.55 eV, ε₁ is negative for one polarisation and positive for another, and that is the widest of several such stretches. But to count as hyperbolic it has to be larger in size than ε₂ in both, and no such range is 0.05 eV wide. Within that stretch it comes nearest at 4.04 eV, where ε is −1.4 + 16i across c and 1.5 + 13i along c.", "The remaining notes are on the crystal's structure and ground state.", "Spin–orbit coupling takes the ground state's density of states at the Fermi level from 0.37 to 0.45 per eV per atom."]}, "run_times": {"this_property": ["r²SCAN single point with independent-particle optics (9 atoms, 396 k-points, 172 bands, k·p interpolation between the k-points): 2.4 min on 4 vCPUs (Intel Xeon)."]}}